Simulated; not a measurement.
{"about": "The threshold displacement energy is the least kinetic energy that one atom of a crystal has to be given for a defect to be left behind. It decides which ions and electrons damage the crystal in plasma etching, ion implantation and electron microscopy, and it depends strongly on the direction of the kick.", "case": "Si, bonded to 3 N and 1 O, in Si2N2O (sinoite structure), kicked in one direction (about 3° off the line of one of its bonds, away from that neighbour, 68° from pointing at a bonded neighbour)", "series": ["Displacing Si, bonded to 3 N and 1 O, in Si2N2O (sinoite structure), as the kick's direction (indexed in axes of about 8.9, 5.5 and 4.8 Å) changes", "Displacing an atom A, bonded to 3 X and 1 Z, in crystals A2X2Z of the sinoite structure, with the kick's direction fixed (about 3° off the line of one of its bonds, away from that neighbour, 68° from pointing at a bonded neighbour), as the crystal changes"], "method": "Born–Oppenheimer molecular dynamics in r²SCAN, in VASP (plane waves to 400 eV, the PAW files Si_GW, N_GW_new, O_GW_new, the Γ point alone, no spin, and Gaussian smearing of 0.1 eV), in a cell of 200 atoms at the lattice constants of r²SCAN. One atom of the relaxed crystal is given the kick, and our own velocity Verlet integrator moves the atoms on VASP's forces. Friction on the half of the atoms that lie farthest from the kick stands in for the rest of the crystal. A trajectory ends once every atom is back on a site of its own element, though not necessarily its first one, or once the damage has stopped changing. What is left is then relaxed, and counts as damage if an atom is still out of place and the cell lies over 0.5 eV above the perfect one. The kick is raised in strides of 20%, or more while no atom gets far, and the first stride that leaves damage is halved. Where an atom first went over 1.8 bonds and came back, at under two thirds of the threshold, the kicks 9.5% on either side are tried too.", "limits": "The nuclei are classical and start at rest, with no thermal or zero-point motion, which would blur the threshold. The electrons stay in their lowest state without spin, so excited states and doping play no part. The cell as a whole is neutral, though a vacancy and an interstitial in it can take opposite charges. Damage counts as lasting if it's still there at the end, however small the barrier to its healing, so much of it may not survive at room temperature. A stronger kick doesn't always leave more damage, and a narrow window of damage can be missed between the kicks that were tried, or below them.", "tests_of_the_method": "The cell's size, the friction and the rules for ending a trajectory were tested without DFT, on 180 thresholds in eight classical models of Si, diamond, SiC, GaN, CdTe, quartz and MgO, against longer runs in cells of about 4,000 atoms with no friction, and with the damage relaxed in both. Of the thresholds for any damage, 60% were the same and 86% within 20%, but 8% differed by over a factor of 1.5, and those for a vacancy and an interstitial did about as well. In the same models a search in steps of 9.5% found a lower window of damage in a tenth of the cases, a median 30% lower. The PAW files' errors at short range are from two free atoms' energy in r²SCAN, in VASP at 400 eV, less that with all electrons, in PySCF. Of 24 relaxed vacancy–interstitial pairs that were drawn at random (in Al2O3, AlN, GaAs, Ge, MgO, Si3N4, SiC, SiGe, SiO2), and run for 0.5 ps at about 250 K, 24 lasted. ", "lab_check": "In oxides this method missed its check against measurements. It sets r²SCAN's least threshold for a vacancy and an interstitial, over 10 to 16 directions, against one study's least threshold for each atom, as measured by irradiation with electrons: Al in Al2O3, 16.4 against 18 eV (−9%, Radiation Effects 74, 181 (1983)); O in Al2O3, 21.6 against 76 eV (−72%, Radiation Effects 74, 181 (1983)); O in MgO, 19.7 against 49 eV (−60%, J. Chem. Phys. 90, 807 (1989)). Other measurements for O in Al2O3 run from 40 to 90 eV. The median error is 60%, against a pass mark of 25%. Of the 3 pairs whose measured values differ by a factor of 1.5 or more, 3 are in the right order, against a mark of 80%, and the error in their log ratios is 81% of those ratios' size, against a mark of 50%. That is 3 of the 6 atoms that were planned, and the rest were left out for their cost and their little use in chips. Our damage may be among any element and has to last only a picosecond or less, whereas a measurement is put down to one element, and sees only defects that last far longer. The cause of the miss isn't known. These lowest pairs were each run for 0.5 ps at about 280 K and at 890 K. That of O in Al2O3 healed in one of its two runs, but the next lowest, at 23.7 eV, lasted, as did the other two.", "crystal_in_r²SCAN": {"name": "Si2N2O (sinoite structure)", "axes_in_which_directions_are_indexed_Å": {"a": [8.882, 0.0, 0.0], "b": [0.0, 5.493, 0.0], "c": [0.0, 0.0, 4.853]}, "volume_per_atom_Å³": 11.84, "masses_Da": {"Si": 28.08, "N": 14.01, "O": 16.0}, "shortest_distance_between_the_supercell's_images_Å": 14.3, "the_struck_atom's_bonds_Å": {"O": [1.63], "N": [1.72, 1.72, 1.73]}, "the_struck_atom's_Bader_charge": 3.12, "mean_Bader_charges": {"Si": 3.12, "N": -2.3, "O": -1.63}}, "direction": {"name": "about 3° off the line of one of its bonds, away from that neighbour, 68° from pointing at a bonded neighbour", "unit_vector": [0.95, 0.27, 0.16], "atoms_near_its_line": [{"element": "N", "ahead_Å": 0.63, "aside_Å": 1.61}, {"element": "N", "ahead_Å": 0.65, "aside_Å": 1.59}]}, "threshold_displacement_energy_in_r²SCAN": {"for_any_lasting_damage": {"eV": 41.0, "between_eV": [39.1, 42.8]}, "for_a_vacancy_and_an_interstitial": {"eV": 41.0, "between_eV": [39.1, 42.8]}, "about": "Each is the middle of the two kicks that it lies between. The second needs an empty site: one that is left over when as many sites as possible are each given an atom of their own, within 0.8 of their shortest bond, or 0.65 for an atom of another element that has a nearer site. In this open network, an atom with up to four neighbours also fills its first site while it keeps half of them, and has no bond to its own element. And a left-over site with up to four neighbours counts as empty only if the changes in all the atoms' coordination numbers, taken without sign and with 2 more for each bond between anions, add up to more than its own number of neighbours. Otherwise the network is taken to have only switched bonds. The second is usually sought up to three times the first, or 153 eV. The first also counts switched bonds and swapped atoms, if they cost over 0.5 eV. Either counts damage among any of the crystal's elements, and not only the struck one."}, "kicks_tried_in_r²SCAN": [{"kick_eV": 11.9, "outcome": "no damage: the crystal healed", "farthest_move_of_the_struck_atom_Å": 1.97, "most_kinetic_energy_of_another_atom_eV": 2.1, "fs": 145, "steps": 59, "drift_in_energy_as_percent_of_the_kick": 2.9}, {"kick_eV": 14.3, "outcome": "no damage: the crystal healed", "farthest_move_of_the_struck_atom_Å": 2.21, "most_kinetic_energy_of_another_atom_eV": 2.4, "fs": 142, "steps": 61, "drift_in_energy_as_percent_of_the_kick": 2.4}, {"kick_eV": 17.2, "outcome": "no damage: the crystal healed", "farthest_move_of_the_struck_atom_Å": 2.53, "most_kinetic_energy_of_another_atom_eV": 2.9, "fs": 149, "steps": 65, "drift_in_energy_as_percent_of_the_kick": 1.8}, {"kick_eV": 18.8, "outcome": "no damage: the crystal healed", "farthest_move_of_the_struck_atom_Å": 2.73, "most_kinetic_energy_of_another_atom_eV": 3.0, "fs": 150, "steps": 68, "drift_in_energy_as_percent_of_the_kick": 0.0}, {"kick_eV": 20.6, "outcome": "no damage: the crystal healed", "farthest_move_of_the_struck_atom_Å": 3.04, "most_kinetic_energy_of_another_atom_eV": 2.8, "fs": 150, "steps": 70, "drift_in_energy_as_percent_of_the_kick": 0.9}, {"kick_eV": 22.6, "outcome": "no damage: the crystal healed", "farthest_move_of_the_struck_atom_Å": 3.47, "most_kinetic_energy_of_another_atom_eV": 2.8, "fs": 157, "steps": 80, "drift_in_energy_as_percent_of_the_kick": 0.1}, {"kick_eV": 24.8, "outcome": "no damage: the crystal healed", "farthest_move_of_the_struck_atom_Å": 3.91, "most_kinetic_energy_of_another_atom_eV": 4.4, "fs": 199, "steps": 105, "drift_in_energy_as_percent_of_the_kick": -0.2}, {"kick_eV": 29.7, "outcome": "no damage: the crystal healed", "farthest_move_of_the_struck_atom_Å": 4.43, "most_kinetic_energy_of_another_atom_eV": 6.1, "fs": 216, "steps": 117, "drift_in_energy_as_percent_of_the_kick": -0.1}, {"kick_eV": 35.7, "outcome": "no damage: the crystal healed", "farthest_move_of_the_struck_atom_Å": 4.87, "most_kinetic_energy_of_another_atom_eV": 4.5, "fs": 191, "steps": 110, "drift_in_energy_as_percent_of_the_kick": 0.1}, {"kick_eV": 39.1, "outcome": "no damage: the crystal healed", "farthest_move_of_the_struck_atom_Å": 5.16, "most_kinetic_energy_of_another_atom_eV": 2.3, "fs": 321, "steps": 141, "drift_in_energy_as_percent_of_the_kick": -0.2}, {"kick_eV": 42.8, "outcome": "damage (empty sites: 1 Si; atoms between sites or sharing one: 4 Si)", "farthest_move_of_the_struck_atom_Å": 6.16, "most_kinetic_energy_of_another_atom_eV": 2.7, "stored_energy_eV": 20.83, "fs": 296, "steps": 135, "drift_in_energy_as_percent_of_the_kick": 0.0}], "course_of_the_weakest_damaging_kick_in_r²SCAN": {"kick_eV": 42.8, "columns": ["fs", "the struck atom's distance from its site, Å", "its kinetic energy, eV", "the cell's potential energy, eV"], "rows": [[3.28, 0.55, 39.72, 3.08], [5.29, 0.88, 37.51, 5.14], [7.35, 1.21, 35.53, 6.89], [10.92, 1.75, 31.81, 10.14], [16.25, 2.5, 26.67, 14.54], [24.68, 3.59, 21.63, 18.64], [36.58, 4.78, 7.1, 29.86], [55.71, 5.43, 0.49, 32.06], [83.59, 5.85, 0.52, 33.64], [123.72, 6.16, 0.36, 29.74], [184.6, 5.99, 0.21, 28.97], [275.27, 5.78, 0.04, 27.35]], "highest_potential_energy": {"eV": 34.74, "as_percent_of_the_kick": 81, "fs": 89.3, "the_struck_atom's_distance_from_its_site_Å": 5.91}, "most_kinetic_energy_of_another_atom": {"element": "Si", "eV": 2.69, "fs": 42.3}, "closest_approaches_Å": {"N–N": 2.45, "N–O": 2.23, "N–Si": 1.5, "O–O": 2.64, "O–Si": 1.42, "Si–Si": 1.83}, "error_of_the_PAW_files_for_two_free_atoms_that_close_as_percent_of_the_kick": {"N–Si": 0.1, "O–Si": 0.2}}, "what_it_leaves_in_r²SCAN": {"kick_eV": 42.8, "the_struck_atom_ends": "between sites, 5.6 Å from its start", "empty_sites": [{"element": "Si", "from_the_struck_atom's_site_Å": 0.0}], "atoms_out_of_place": 4, "those_atoms": [{"atom": "the struck Si (number 0)", "moved_Å": 5.55, "nearest_site": "N", "from_that_site_Å": 1.61, "from_the_nearest_empty_site_or_its_periodic_image_Å": 5.55, "neighbours_Å": [["N", 1.64], ["N", 1.65], ["N", 1.68], ["Si", 2.6], ["Si", 2.77]]}, {"atom": "another Si (number 60)", "moved_Å": 1.31, "nearest_site": "Si", "from_that_site_Å": 1.31, "from_the_nearest_empty_site_or_its_periodic_image_Å": 5.1, "neighbours_Å": [["O", 1.58], ["N", 1.69], ["N", 1.77], ["O", 1.79], ["Si", 2.47], ["Si", 2.77], ["Si", 2.77]]}, {"atom": "another Si (number 1)", "moved_Å": 1.18, "nearest_site": "Si", "from_that_site_Å": 1.18, "from_the_nearest_empty_site_or_its_periodic_image_Å": 7.24, "neighbours_Å": [["O", 1.6], ["N", 1.67], ["N", 1.73], ["O", 1.74], ["Si", 2.39], ["Si", 2.6]]}, {"atom": "another Si (number 2)", "moved_Å": 1.16, "nearest_site": "Si", "from_that_site_Å": 1.16, "from_the_nearest_empty_site_or_its_periodic_image_Å": 6.13, "neighbours_Å": [["O", 1.58], ["N", 1.67], ["N", 1.75], ["N", 1.95], ["Si", 2.48], ["Si", 2.51]]}], "atoms_that_took_a_like_atom's_site": 0, "stored_energy_eV": 20.83, "stored_as_percent_of_the_kick": 49}, "energies_by_method": {"about": "Single points in VASP, without spin, on the r²SCAN structures from the kick of 42.8 eV, each less the perfect cell's energy in the same method. They show how far the methods agree on the energies behind the threshold, and aren't thresholds themselves.", "potential_energy_of_its_highest_frame": {"r²SCAN": {"eV": 34.74}, "PBEsol": {"eV": 32.68, "percent_over_r²SCAN": -5.9}, "RPBE": {"eV": 32.49, "percent_over_r²SCAN": -6.5}, "HSE06": {"eV": 35.41, "percent_over_r²SCAN": 1.9}, "with_other_settings": {"r²SCAN on four k-points": {"eV": 34.74, "percent_over_r²SCAN": 0.0}}, "the_methods_agree_on_its_sign": true}, "energy_stored_in_the_relaxed_damage": {"r²SCAN": {"eV": 20.83}, "PBEsol": {"eV": 19.63, "percent_over_r²SCAN": -5.7}, "RPBE": {"eV": 19.4, "percent_over_r²SCAN": -6.8}, "HSE06": {"eV": 21.08, "percent_over_r²SCAN": 1.2}, "with_other_settings": {"r²SCAN on four k-points": {"eV": 20.82, "percent_over_r²SCAN": 0.0}}, "the_methods_agree_on_its_sign": true}, "spin": "In r²SCAN, a start from parallel moments on the atoms around the damage finds no lower state with spin."}, "projectiles_from_r²SCAN's_threshold_for_any_damage": {"about": "The least energy with which each could hand a free atom of this element 41.0 eV, in one head-on collision. These aren't a real ion's thresholds: it loses energy on its way in and pushes on several atoms at once, but in a compound can hand on more by way of another element's atom.", "ions_eV": {"H": 306.0, "He": 93.9, "B": 51.1, "F": 42.6, "Ar": 42.3, "As": 51.7, "Xe": 70.6}, "electron_keV": 382.0}, "structures": {"about": "Lengths are in Å, positions are Cartesian, and atoms are counted from 0.", "primitive_cell": {"symbols": ["Si", "Si", "Si", "Si", "N", "N", "N", "N", "O", "O"], "cell": [[4.4412, -2.7465, 0.0], [4.4412, 2.7465, 0.0], [0.0, 0.0, 4.8528]], "positions": [[1.5688, -0.8306, 0.0012], [7.3137, 0.8306, 2.4276], [7.3137, -0.8306, 0.0012], [1.5688, 0.8306, 2.4276], [1.9322, -0.6825, 1.6759], [6.9502, 0.6825, 4.1023], [6.9502, -0.6825, 1.6759], [1.9322, 0.6825, 4.1023], [4.4412, 1.5741, 4.5989], [4.4412, -1.5741, 2.1725]]}, "struck_atom_of_the_primitive_cell": 0, "supercell_in_primitive_vectors": [[2, 0, 2], [-2, -1, 1], [2, -2, -2]], "struck_atom_of_the_supercell": {"number": 0, "starts_at": [-7.313, -0.829, 4.854]}, "supercell_after_the_kick_of_42.8_eV": {"symbols": ["Si", "Si", "Si", "Si", "N", "N", "N", "N", "O", "O", "Si", "Si", "Si", "Si", "N", "N", "N", "N", "O", "O", "Si", "Si", "Si", "Si", "N", "N", "N", "N", "O", "O", "Si", "Si", "Si", "Si", "N", "N", "N", "N", "O", "O", "Si", "Si", "Si", "Si", "N", "N", "N", "N", "O", "O", "Si", "Si", "Si", "Si", "N", "N", "N", "N", "O", "O", "Si", "Si", "Si", "Si", "N", "N", "N", "N", "O", "O", "Si", "Si", "Si", "Si", "N", "N", "N", "N", "O", "O", "Si", "Si", "Si", "Si", "N", "N", "N", "N", "O", "O", "Si", "Si", "Si", "Si", "N", "N", "N", "N", "O", "O", "Si", "Si", "Si", "Si", "N", "N", "N", "N", "O", "O", "Si", "Si", "Si", "Si", "N", "N", "N", "N", "O", "O", "Si", "Si", "Si", "Si", "N", "N", "N", "N", "O", "O", "Si", "Si", "Si", "Si", "N", "N", "N", "N", "O", "O", "Si", "Si", "Si", "Si", "N", "N", "N", "N", "O", "O", "Si", "Si", "Si", "Si", "N", "N", "N", "N", "O", "O", "Si", "Si", "Si", "Si", "N", "N", "N", "N", "O", "O", "Si", "Si", "Si", "Si", "N", "N", "N", "N", "O", "O", "Si", "Si", "Si", "Si", "N", "N", "N", "N", "O", "O", "Si", "Si", "Si", "Si", "N", "N", "N", "N", "O", "O"], "cell": [[8.8825, -5.4931, 9.7056], [-13.3237, 2.7465, 4.8528], [0.0, -10.9861, -9.7056]], "positions": [[-2.05, 0.71, 5.73], [-0.87, 0.2, 7.99], [-1.29, -1.15, 3.77], [-7.37, 0.76, 7.27], [-7.06, -0.71, 6.73], [-1.94, 0.67, 9.19], [-1.81, -0.58, 6.77], [-7.07, 0.77, 9.03], [-4.48, 1.53, 9.45], [-4.39, -1.5, 6.99], [-7.28, -6.29, -0.01], [-1.54, -4.69, 2.44], [-1.57, -6.34, 0.03], [-7.29, -4.6, 2.44], [-6.95, -6.15, 1.66], [-1.85, -4.82, 4.12], [-1.93, -6.2, 1.69], [-6.91, -4.76, 4.1], [-4.37, -4.21, 4.82], [-4.45, -7.03, 2.19], [-2.9, -3.61, -0.02], [2.94, -1.97, 2.38], [2.99, -3.72, -0.09], [-3.11, -2.06, 2.35], [-2.56, -3.51, 1.65], [2.66, -2.11, 4.09], [2.57, -3.46, 1.63], [-2.58, -2.19, 3.99], [0.15, -1.43, 4.36], [0.0, -4.3, 2.14], [-2.87, -3.67, 4.9], [2.88, -1.97, 7.25], [2.95, -3.64, 4.83], [-2.89, -1.92, 7.31], [-2.41, -3.38, 6.55], [2.41, -2.1, 8.91], [2.54, -3.46, 6.5], [-2.56, -2.11, 9.02], [-0.11, -0.89, 9.11], [0.03, -4.31, 7.05], [-2.92, -3.66, 9.77], [2.76, -1.95, 12.1], [2.8, -3.61, 9.72], [-2.92, -2.0, 12.25], [-2.58, -3.47, 11.44], [2.55, -1.98, 13.81], [2.39, -3.44, 11.36], [-2.5, -2.11, 13.9], [0.01, -1.12, 14.31], [-0.09, -4.38, 11.64], [1.61, -0.92, 0.04], [7.21, 0.79, 2.37], [7.0, -0.89, -0.05], [1.59, 0.81, 2.42], [1.88, -0.73, 1.73], [7.05, 0.74, 4.07], [6.86, -0.68, 1.67], [1.93, 0.66, 4.11], [4.48, 1.56, 4.53], [4.42, -1.43, 2.16], [-3.76, -8.17, -4.52], [2.89, -7.37, -2.44], [2.92, -9.07, -4.9], [-2.75, -7.43, -2.39], [-2.58, -8.83, -3.39], [2.48, -7.55, -0.78], [2.58, -8.91, -3.22], [-2.58, -7.57, -0.74], [-0.06, -6.81, -0.25], [0.11, -9.8, -2.53], [-2.95, -9.07, 0.06], [2.88, -7.39, 2.39], [2.92, -9.02, -0.01], [-2.9, -7.4, 2.47], [-2.59, -8.94, 1.73], [2.55, -7.54, 4.07], [2.49, -8.92, 1.64], [-2.51, -7.56, 4.13], [0.02, -6.72, 4.59], [-0.06, -9.78, 2.16], [-2.89, -9.06, 4.89], [2.87, -7.39, 7.27], [2.89, -9.05, 4.82], [-2.87, -7.4, 7.28], [-2.5, -8.92, 6.54], [2.47, -7.55, 8.92], [2.53, -8.9, 6.5], [-2.55, -7.57, 8.96], [-0.03, -6.69, 9.43], [0.01, -9.81, 7.01], [1.52, -6.34, -4.87], [7.32, -4.63, -2.39], [7.29, -6.29, -4.86], [1.5, -4.68, -2.41], [1.87, -6.2, -3.19], [7.53, -4.84, -0.81], [6.94, -6.15, -3.22], [1.68, -4.79, -0.73], [4.3, -4.3, -0.64], [4.45, -7.06, -2.71], [1.51, -6.33, -0.02], [7.28, -4.59, 2.39], [7.43, -6.25, -0.01], [1.6, -4.65, 2.38], [1.89, -6.2, 1.65], [7.1, -4.77, 4.16], [7.03, -6.16, 1.7], [1.93, -4.81, 4.07], [4.5, -4.05, 4.65], [4.44, -7.08, 2.12], [1.59, -6.32, 4.82], [7.29, -4.66, 7.35], [7.31, -6.29, 4.88], [1.59, -4.69, 7.27], [1.94, -6.18, 6.49], [6.93, -4.83, 9.07], [6.97, -6.17, 6.59], [1.93, -4.84, 8.93], [4.4, -3.86, 9.48], [4.44, -7.02, 7.08], [1.54, -6.34, 9.73], [7.32, -4.51, 12.16], [7.35, -6.36, 9.78], [1.43, -4.72, 12.18], [1.91, -6.18, 11.37], [7.16, -4.98, 13.84], [7.08, -6.25, 11.63], [1.58, -4.66, 13.78], [4.25, -3.86, 14.31], [4.41, -7.0, 11.48], [6.06, -3.57, 4.83], [11.72, -1.91, 7.34], [11.55, -3.65, 5.05], [6.02, -1.9, 7.29], [6.37, -3.42, 6.56], [11.35, -2.07, 8.99], [11.41, -3.51, 6.69], [6.38, -2.05, 8.98], [8.86, -1.14, 9.51], [8.87, -4.3, 7.16], [1.68, -11.89, -4.93], [7.3, -10.12, -2.41], [7.26, -11.8, -4.85], [1.76, -10.16, -2.48], [1.92, -11.7, -3.23], [6.94, -10.27, -0.73], [6.95, -11.63, -3.16], [2.06, -10.32, -0.8], [4.48, -9.34, -0.25], [4.43, -12.53, -2.62], [1.62, -11.79, -0.06], [7.31, -10.09, 2.43], [7.29, -11.77, 0.02], [1.52, -10.13, 2.4], [1.78, -11.68, 1.63], [7.02, -10.19, 4.13], [6.89, -11.63, 1.7], [1.91, -10.25, 4.06], [4.45, -9.45, 4.58], [4.31, -12.54, 2.03], [1.58, -11.76, 4.82], [7.3, -10.12, 7.28], [7.29, -11.72, 4.83], [1.59, -10.12, 7.27], [1.98, -11.62, 6.5], [6.95, -10.33, 8.95], [6.95, -11.66, 6.53], [1.93, -10.28, 8.93], [4.42, -9.42, 9.38], [4.51, -12.78, 6.62], [6.05, -8.98, 0.01], [11.79, -7.41, 2.46], [11.79, -9.09, 0.02], [6.03, -7.33, 2.41], [6.39, -8.87, 1.69], [11.38, -7.57, 4.12], [11.41, -8.91, 1.69], [6.31, -7.48, 4.13], [8.85, -6.78, 4.64], [8.89, -9.85, 2.12], [6.0, -9.0, 4.86], [11.75, -7.48, 7.3], [11.73, -9.1, 4.87], [6.0, -7.38, 7.33], [6.32, -8.91, 6.56], [11.41, -7.61, 8.96], [11.3, -8.95, 6.52], [6.39, -7.56, 9.02], [8.9, -6.7, 9.51], [8.83, -9.81, 6.93], [5.97, -14.54, 0.03], [11.77, -12.9, 2.43], [11.76, -14.58, 0.03], [5.86, -12.8, 2.4], [6.3, -14.37, 1.74], [11.38, -13.06, 4.09], [11.41, -14.43, 1.7], [6.09, -12.78, 4.12], [8.81, -12.23, 4.55], [8.89, -15.24, 2.19]]}}, "run_times": ["r²SCAN relaxation of the crystal's own cell in VASP (10 atoms): 422 s on 16 vCPUs (Intel Xeon).", "r²SCAN relaxation in VASP (200 atoms): 617 s on 32 vCPUs (Intel Xeon).", "a leg of a r²SCAN trajectory in VASP, 26 runs (200 atoms): 514 to 3,791 s each on 32 vCPUs (AMD EPYC, Intel Xeon).", "r²SCAN relaxation after a trajectory, in VASP (200 atoms): 883 s on 32 vCPUs (AMD EPYC).", "single points in VASP (r²SCAN, PBEsol, RPBE), 3 runs (200 atoms): 247 to 349 s each on 32 vCPUs (AMD EPYC).", "single point in VASP (r²SCAN), 4 runs (200 atoms): 290 to 1,048 s each on 32 vCPUs (AMD EPYC, Intel Xeon).", "single points in VASP (r²SCAN, HSE06), 3 runs (200 atoms): 1,145 to 1,909 s each on 32 vCPUs (AMD EPYC, Intel Xeon).", "r²SCAN single point in VASP, with Bader's charges by critic2 (200 atoms): 233 s on 32 vCPUs (AMD EPYC)."]}